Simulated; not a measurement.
{"formula": "K2SrPaS4", "space_group": "P2/m", "property": "band gap", "method": {"name": "HSE06, without phonons or spin–orbit coupling", "program": "dft", "known_error": "We have no test on such magnets, and in our tests on four magnetic dioxides of actinides HSE06 missed the measured gap by 0.3 eV on average."}, "notes": ["The least direct gap is taken within one spin.", "Spin–orbit coupling, which is left out, splits a partly filled f shell, and may change this gap markedly.", "Coordinates of k are in the reciprocal axes of the conventional cell.", "The remaining notes are on the crystal's structure and ground state.", "Few compounds of Pa have been made, so a missing competing phase is likelier than usual.", "A partly filled 5f shell has several states in r²SCAN, and a calculation can end in one that is up to 0.1 eV per atom above the lowest, with another gap and another ranking of the magnetic orders.", "r²SCAN puts the filled 5f levels of protactinium too high and the empty ones too low, so the real gap may be much wider than r²SCAN's.", "r²SCAN+rVV10 can choose the wrong magnetic order, or give one to a crystal that really has none."], "caution": "The crystal's structure or ground state is in some doubt; see the notes after the results.", "structure": {"cell": {"a": 7.312, "b": 4.207, "c": 7.636, "beta": 108.35}, "sites": [["K", "1a", 0, 0, 0], ["K", "1e", 0.5, 0.5, 0], ["Sr", "1f", 0, 0.5, 0.5], ["Pa", "1g", 0.5, 0, 0.5], ["S", "2m", 0.2621, 0, 0.7105], ["S", "2n", 0.2824, 0.5, 0.2925]], "relaxed_in": "r²SCAN+rVV10", "starting_structure": "a calculated one from the Alexandria database"}, "values": {"band_gap_eV": 1.96, "gap_type": "indirect", "valence_top_at": "zone-boundary point k = (0.5, 0.5, −0.5)", "conduction_bottom_at": "Γ", "least_direct_gap_eV": 2.12, "least_direct_gap_at": "Γ", "band_gap_with_spin_orbit_eV": null}, "ground_state": {"method": "r²SCAN+rVV10", "program": "dft", "energy_above_hull_meV_per_atom": 9, "band_gap_eV": 0.64, "band_gap_with_spin_orbit_eV": 0.49, "magnetic_order": "ferromagnetic", "kind_of_order_is_decided_in_this_method": false}, "notes_on_the_results": {"notes": ["Both edges belong to the majority spin.", "HSE06 with spin–orbit coupling isn't set up here for magnets. The change that the coupling makes in r²SCAN+rVV10 would leave a gap of 1.81 eV, but what it does to this partly filled shell there needn't hold in HSE06.", "The remaining notes are on the crystal's structure and ground state.", "The ground state's moments on protactinium are the spins alone, without the orbital moments that spin–orbit coupling brings. The real moments on protactinium, and their order, may be quite different, or they may vanish.", "The magnetic order is undecided, since the lowest states are too close to rank with confidence.", "The magnetic order is in doubt, since the runs that ranked the orders may have filled the orbitals differently."]}, "run_times": {"this_property": ["HSE06 single point with band energies, 2 runs (8 atoms, 45 k-points, bands at 10 k-points, spin-polarised): 3.1 to 4.6 min each on 16 vCPUs (Intel Xeon).", "PBEsol+U single point, 3 runs (8 atoms, 12 k-points, spin-polarised): 8 to 32 s each on 4 vCPUs (Intel Xeon), summing to 55 s.", "PBEsol+U search for the lowest filling of the orbitals (8 atoms, 12 k-points, spin-polarised, light settings): 68 s on 4 vCPUs (Intel Xeon).", "Together these used 2.2 vCPU-hours."]}}